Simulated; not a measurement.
{"formula": "Sr2MnMoO6", "space_group": "I4/m", "property": "electronic permittivity and Born charges", "method": {"name": "HSE06 perturbation theory, with the ions held, on the structure from r²SCAN+U (U = 1.7 eV on Mn and 2.7 eV on Mo), in its magnetic order and averaged over that order's domains", "program": "dft", "known_error": "In our tests of HSE06 on 15 magnetic insulators, beside four in which it gave no value or didn't finish, the electronic permittivity was typically 6% from the measured one, and no crystal's mean error was much over 10%, except in two compounds of Eu, whose values were 20 and 51% too high, but no tested crystal had a moment on a 4d or 5d metal."}, "notes": ["The indices and the reflectance, at normal incidence, hold well below the gap and above the vibrations, and the polarisability is by Clausius and Mossotti's relation. A single permittivity is a mean over directions, and the single index and the reflectance follow from the mean electronic permittivity. The principal indices are listed lowest first, and the birefringence is their spread.", "Tensors have x along a and y in the plane of a and b, and a Born tensor is that of the atom at its site's listed position, with a row for each direction of the field. An element's sites are numbered in the structure's order.", "The structure's stability wasn't tested in HSE06.", "The remaining notes are on the crystal's structure and ground state.", "The gap in r²SCAN+U may be too narrow, but a U on Mo or W can also open a gap in a crystal that is really a metal.", "r²SCAN+U can choose the wrong magnetic order, or give one to a crystal that really has none."], "caution": "Some of these results are doubtful; see the notes after them.", "values": {"electronic_permittivity": 5.54, "refractive_index": 2.35, "principal_refractive_indices": [2.159, 2.447, 2.447], "birefringence": 0.288, "reflectance_below_the_gap": 0.163, "electronic_polarisability_Å3_per_formula_unit": 17.8, "electronic_permittivity_tensor": [[5.99, 0, 0], [0, 5.99, 0], [0, 0, 4.66]], "born_charges_e": [{"site": "Sr", "mean": 2.55, "tensor": [[2.44, -0.02, 0], [0.02, 2.44, 0], [0, 0, 2.77]]}, {"site": "Mn", "mean": 4.54, "tensor": [[5.03, 0.15, 0], [-0.15, 5.03, 0], [0, 0, 3.55]]}, {"site": "Mo", "mean": 6.89, "tensor": [[6.76, -1.2, 0], [1.2, 6.76, 0], [0, 0, 7.13]]}, {"site": "O1", "mean": -2.76, "tensor": [[-1.87, -0.01, 0], [0.01, -1.87, 0], [0, 0, -4.53]]}, {"site": "O2", "mean": -2.75, "tensor": [[-3.51, -1.41, 0], [-1.97, -2.96, 0], [0, 0, -1.79]]}]}, "structure": {"cell": {"a": 5.489, "c": 8.206}, "sites": [["Sr", "4d", 0, 0.5, 0.25], ["Mn", "2a", 0, 0, 0], ["Mo", "2b", 0, 0, 0.5], ["O", "4e", 0, 0, 0.2695], ["O", "8h", 0.2008, 0.2904, 0]], "relaxed_in": "r²SCAN+U (U = 1.7 eV on Mn and 2.7 eV on Mo)", "starting_structure": "a calculated one from the Materials Project"}, "ground_state": {"method": "r²SCAN+U", "program": "dft", "energy_above_hull_meV_per_atom": 21, "magnetic_order": "antiferromagnetic"}, "notes_on_the_results": {"notes": ["Where the gap without exact exchange is narrow or closed, as it is here, HSE06's electronic permittivity can be far off.", "The remaining notes are on the crystal's structure and ground state.", "Started from a learned potential's guess instead, DFT relaxes the crystal into another form, with space group I4/m and 12.82 Å³ per atom, which is 17 meV per atom lower.", "The crystal lies 21 meV per atom above another structure of this formula, a measured one (COD 1532956) in space group P2_1/c."]}, "run_times": {"this_property": ["HSE06 single point (20 atoms, 36 k-points, spin-polarised): 28 min on 16 vCPUs (AMD EPYC).", "HSE06 DFPT permittivity and Born charges with their ground state (20 atoms, 36 k-points, spin-polarised): 66 min on 32 vCPUs (AMD EPYC).", "Together these used 43 vCPU-hours."]}}